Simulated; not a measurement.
{"formula": "Y6Ge2Te3Se", "space_group": "C2/m", "property": "band gap", "method": {"name": "HSE06, without phonons or spin–orbit coupling, but for the values that name the coupling", "program": "dft", "known_error": "In our tests HSE06 closed several narrow gaps, of up to 0.3 eV, and an optical one of 0.75 eV. A zero can also be false where the real crystal has a lower symmetry."}, "notes": ["The calculation keeps the crystal's symmetry, so it could miss a gap that needs orbitals or charges to order, or atoms to pair."], "values": {"band_gap_eV": 0.0, "band_gap_with_spin_orbit_eV": 0.0}, "structure": {"cell": {"a": 18.585, "b": 4.209, "c": 8.548, "beta": 104.47}, "sites": [["Y", "4i", 0.1645, 0, 0.6058], ["Y", "4i", 0.1735, 0, 0.066], ["Y", "4i", 0.4897, 0, 0.2577], ["Ge", "4i", 0.3336, 0, 0.1684], ["Te", "2a", 0, 0, 0], ["Te", "4i", 0.3366, 0, 0.6659], ["Se", "2c", 0, 0, 0.5]], "relaxed_in": "r²SCAN+rVV10", "starting_structure": "a calculated one from the Alexandria database"}, "ground_state": {"method": "r²SCAN+rVV10", "program": "dft", "energy_above_hull_meV_per_atom": 7, "band_gap_eV": 0.0, "band_gap_with_spin_orbit_eV": 0.0, "magnetic_order": "none"}, "notes_on_the_results": {"notes": ["When HSE06 is made self-consistent with spin–orbit coupling, there is still no gap."]}, "run_times": {"this_property": ["HSE06 single point with band energies (12 atoms, 80 k-points, bands at 9 k-points): 47 s on 32 vCPUs (AMD EPYC).", "r²SCAN+SOC single point with band energies (12 atoms, 96 k-points, with a search for the band edges over many further k-points): 55 s on 16 vCPUs (AMD EPYC).", "HSE06+SOC single point with band energies (12 atoms, 80 k-points, bands at 4 k-points): 8.9 min on 16 vCPUs (AMD EPYC).", "r²SCAN single point (12 atoms, 36 k-points): 9 s on 4 vCPUs (AMD EPYC).", "r²SCAN single point (12 atoms, 288 k-points): 13 s on 16 vCPUs (AMD EPYC).", "r²SCAN single point with band energies (12 atoms, 160 k-points, bands at 225 k-points): 18 s on 16 vCPUs (AMD EPYC).", "Together these used 3.2 vCPU-hours."]}}